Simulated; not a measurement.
{"formula": "NpPd3", "space_group": "Pm-3m", "property": "Bader charges", "method": {"name": "r²SCAN, with Bader's analysis of the density", "program": "our DFT code", "known_error": "In our tests on over 100 crystals, our DFT code's and VASP's mean charges of an element differed by 0.01 e in the median, and by about 0.3 e at most, in perchlorates, where our DFT code's match a calculation with all the electrons."}, "notes": ["A Bader charge is not an oxidation state: in a salt it's usually smaller, and in an alloy it also counts how the atoms share the space.", "Our own script averages the atoms' charges, and gives any maximum of the density on a bond between two like atoms of a non-metal or metalloid to those atoms.", "Electrons between the atoms, as in an electride, count as an atom's unless the density has a maximum there.", "The values leave out spin–orbit coupling.", "The remaining notes are on the crystal's structure and ground state.", "A partly filled 5f shell has several states in r²SCAN, and a calculation can end in one that is up to 0.1 eV per atom above the lowest, with another gap and another ranking of the magnetic orders. In our tests, r²SCAN's volumes for metals with moments on uranium, plutonium or americium ran from 6% too small to 15% too large.", "The ground state's moments on neptunium are the spins alone, without the orbital moments that spin–orbit coupling brings. The real moments on neptunium, and their order, may be quite different, and in many such metals they vanish.", "DFT can miss strong correlation in the 5f bands of neptunium, so the real states at the Fermi level may be quite different.", "r²SCAN can give a metal moments that are too large, or that the real one lacks, and can choose the wrong order."], "caution": "The crystal's structure or ground state is in some doubt; see the notes after the results.", "values": {"mean_charges_e": {"Np": 1.51, "Pd": -0.5}, "mean_basin_volumes_Å3": {"Np": 17.9, "Pd": 17.5}}, "structure": {"cell": {"a": 4.126}, "sites": [["Np", "1a", 0, 0, 0], ["Pd", "3c", 0, 0.5, 0.5]], "relaxed_in": "r²SCAN", "starting_structure": "a measured one from the Crystallography Open Database"}, "ground_state": {"method": "r²SCAN", "program": "our DFT code", "energy_above_hull_meV_per_atom": 0, "magnetic_order": "antiferromagnetic"}, "notes_on_the_results": {"notes": ["The remaining notes are on the crystal's structure and ground state.", "Spin–orbit coupling takes the ground state's density of states at the Fermi level from 0.41 to 1.03 per eV per atom. So large a change may come from a sharp peak, and is then unreliable."]}, "run_times": {"this_property": ["Our DFT code, r²SCAN single point with Bader charges (8 atoms, 12×12×12 k-mesh, spin-polarised): 24 s on 16 vCPUs (AMD EPYC)."]}}